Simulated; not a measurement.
{"formula": "Li3MnU2Se6", "space_group": "C2/m", "property": "magnetic ground state among collinear orders", "method": {"name": "r²SCAN", "program": "dft", "known_error": "On compounds of Ce, Yb and the actinides in our tests, it told rightly whether a magnet has a net moment or is an antiferromagnet in 29 of 41, and gave moments to 30 of 43 that have no magnetic order. Its competing phases and elements may have used any of our builds. Put on one zero, their energies agreed within 0.13 meV per atom in nine of ten, but about one magnetic run in fifty ended in another state."}, "notes": ["The moments are spins alone, and a site's is that within a sphere whose radius is about 0.4 of its atom's shortest bond.", "A label such as Se1 counts that element's sites, in the structure's order.", "The values with spin–orbit coupling rest on a further run, with no atom moved and the spins started along c. All the others leave it out. A small change in an actinide's spin doesn't show that the coupling matters little.", "A partly filled 5f shell has several states in r²SCAN, and a calculation can end in one that is up to 0.1 eV per atom above the lowest, with another gap and another ranking of the magnetic orders.", "The moments on uranium are the spins alone, without the orbital moment, which opposes the spin and is usually as large or larger. The real moments on uranium, and their order, may be quite different, or they may vanish.", "Plain r²SCAN's moments in the antiferromagnetic metals that we tested were about right where the measured ones are large, but 1 to 2 μB too high where those are about 2 μB or less. Plain r²SCAN also gives moments, small or large, to many metals that have no magnetic order.", "r²SCAN puts the filled 5f levels of uranium too high and the empty ones too low, which can close a gap.", "The ground state's band edges weren't searched for again with spin–orbit coupling, so its gap with that may be too wide. The ground state's two gaps alone don't show whether spin–orbit coupling has inverted the bands.", "Without a U, r²SCAN can turn an insulating sulfide or selenide with moments into a metal, as r²SCAN did GaV₄S₈ in our tests, though most such metals had no gap in HSE06 either."], "caution": "Some of these results are doubtful; see the notes after them.", "values": {"magnetic_order": "antiferromagnetic", "kind_of_order_is_decided_in_this_method": true, "net_moment_μB_per_formula_unit": 0.0, "site_moments_μB": {"Mn": [4.47, -4.47], "U": [2.3, -2.3], "Se1": [0.07, -0.07], "Se2": [0.06, -0.06]}, "with_spin_orbit": {"sizes_of_spin_moments_μB": {"Mn": 4.46, "U": 2.17}}, "without_it_on_the_same_k_points": {"sizes_of_spin_moments_μB": {"Mn": 4.47, "U": 2.3}}, "list_of_orders": [{"order": "the ground state's order (spins opposed in all of the Mn–U pairs at 3.99 Å, none of the U–U pairs at 4.04 Å and all at 6.87 Å)", "energy_meV_per_magnetic_atom": -4.4}, {"order": "Mn opposed to U (spins opposed in all of the Mn–U pairs at 3.99 Å, none of the U–U pairs at 4.04 Å and none at 6.87 Å)", "energy_meV_per_magnetic_atom": -2.3}, {"order": "parallel spins", "energy_meV_per_magnetic_atom": 0}]}, "structure": {"cell": {"a": 7.044, "b": 12.037, "c": 6.908, "beta": 110.03}, "sites": [["Li", "2a", 0, 0, 0], ["Li", "4g", 0, 0.3359, 0], ["Mn", "2d", 0, 0.5, 0.5], ["U", "4h", 0, 0.1683, 0.5], ["Se", "4i", 0.2598, 0, 0.7473], ["Se", "8j", 0.2456, 0.3383, 0.7532]], "relaxed_in": "r²SCAN", "starting_structure": "a calculated one from the Alexandria database"}, "ground_state": {"method": "r²SCAN", "program": "dft", "energy_above_hull_meV_per_atom": 12}, "notes_on_the_results": {"notes": ["By their coarse meshes of k-points, the list's energies can be several meV off.", "Spins are opposed in all of the Mn–U pairs at 3.99 Å and in none of the U–U pairs at 4.03 Å.", "This is the lowest state found from 13 collinear starts. The list's distances and energies, per Mn or U atom, are from rougher runs with fewer k-points, on the structure relaxed from parallel spins. With the two compared states relaxed and with the full k-points, this state lies 4.8 meV per Mn or U atom below parallel spins. The list leaves out further states, from +0.6 up."]}}